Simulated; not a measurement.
{"material": "Ba₀.₅Sr₀.₅Zr₀.₇₅Hf₀.₂₅O₃/Ba₀.₅Ca₀.₅Zr₀.₇₅Ge₀.₂₅O₃ on Ba₀.₅Sr₀.₅Zr₀.₇₅Hf₀.₂₅O₃(001)", "family": "junctions of perovskite oxides", "design": {"substrate": "Ba0.5Sr0.5Zr0.75Hf0.25O3", "face": "001", "first": "Ba0.5Sr0.5Zr0.75Hf0.25O3", "second": "Ba0.5Ca0.5Zr0.75Ge0.25O3"}, "junction": "Ba₀.₅Sr₀.₅Zr₀.₇₅Hf₀.₂₅O₃/Ba₀.₅Ca₀.₅Zr₀.₇₅Ge₀.₂₅O₃ on Ba₀.₅Sr₀.₅Zr₀.₇₅Hf₀.₂₅O₃(001)", "structure": "perovskite", "substrate": "Ba₀.₅Sr₀.₅Zr₀.₇₅Hf₀.₂₅O₃", "face": "(001)", "method": {"program": "dft", "version": "0.2.0 for most permittivities and relaxations of superlattices", "settings": "PAW at 520 eV. Each layer is relaxed in r²SCAN as a strained bulk crystal. Its band edges are those of a dielectric-dependent hybrid, which is PBE0 with its share of exact exchange set once to the inverse of the layer's electronic permittivity in r²SCAN. r²SCAN adds the shifts from a finer k-mesh and from spin–orbit coupling. The potentials at the atoms of an r²SCAN superlattice line up the two layers, whose middles are held while the interfaces relax, and the barriers are the mean of its two interfaces'."}, "check_against_measurements": {"summary": "The barrier for holes was compared with five measured junctions (Schafranek et al., 2011; Treske et al., 2015; Baniecki et al., 2017; Kim et al., 2019; Hoffmann et al., 2026), which are too few for a verdict. Two of the five are photoemission values that their authors think 0.3 and 0.4 eV too small, and two more junctions were left out since laboratories disagree. Its mean error was 0.58 eV in a value, more than the measured values' mean size of 0.34 eV, and 0.43 eV in a change between two junctions, which beats predicting no change (0.73 eV) only through one of the five. Two barriers calculated as 1.1 eV were measured as 0.16 and 0.30 eV, and one calculated as −0.54 eV as 0.15 eV. HSE06, which hadn't been chosen beforehand, did better on the same five, with 0.37 eV in a value and 0.16 eV in a change. The barrier for electrons did worse than predicting no change, with a mean error of 1.2 eV on six junctions, whose values were derived from valence offsets and gaps, or from tunnelling fits that their authors call underestimates (Kim et al., 2017 and 2019; Cho et al., 2021). Alloys and the gaps are unchecked.", "properties": {"barrier for holes": {"bar": "missed, with too few cases, an error in a change of 0.43 eV, against a bar of 0.35 and 0.73 for predicting no change, and an error in a value of 0.58 eV, against a bar of 0.17", "least_change_taken_as_resolved": "0.75 eV"}}, "failed": {"barrier for electrons": "an error in a change of 0.83 eV, against a bar of 0.13 and 0.27 for predicting no change"}}, "warnings": "An alloy is one small ordered cell, the interfaces are undoped, and the atoms don't vibrate. Whether a layer could be grown, or would relax its strain, separate or take another structure, is untested. Each bulk layer keeps a centre of inversion, so a ferroelectric is calculated unpolarised. The superlattice's free planes can polarise. In five junctions with a titanate, barring their moves in the plane changed the r²SCAN line-up by up to 0.05 eV. Relaxed in the DFT code's r²SCAN, eleven alloys' lattice constants lay from 0.1% below to 0.8% above the interpolated ones, so an alloy's strains can be out by that much. Two B cations in equal amounts are in rock-salt order, whose gap may be far from a random alloy's. The layers share an AO plane at one interface and a BO₂ plane at the other, and the barriers are the mean of the two. Those planes leave no charge even where the cations' valences differ, so any electron gas is left out.", "definitions": "The barrier for electrons is the second layer's conduction edge less the first's, and that for holes is the first's valence edge less the second's. Of the four methods, the last is the result, and the only one that the check against measurements speaks of. The substrate only sets the lattice in the plane. Strain is positive under tension, against a lattice that in an alloy is interpolated linearly between calculated ones.", "barriers_from_the_first_layer_into_the_second_eV": {"r²SCAN": {"electrons": 0.067, "holes": -0.059}, "HSE06": {"electrons": 0.117, "holes": -0.032}, "dielectric-dependent hybrid": {"electrons": 0.091, "holes": -0.049}, "that hybrid with spin–orbit coupling": {"electrons": 0.106, "holes": -0.05}}, "calculated_alignment": "between straddling and staggered, as one barrier is under 0.1 eV", "layers": [{"material": "Ba₀.₅Sr₀.₅Zr₀.₇₅Hf₀.₂₅O₃", "is_an_ordered_model_of_an_alloy": true, "strains_along_the_cell_vectors_in_the_plane_percent": [0.0, 0.0], "principal_strains_in_the_plane_percent": [0.0, 0.0], "strain_along_the_growth_percent": 0.05, "mean_bonds_A": {"Zr–O": 2.1, "Hf–O": 2.086}, "mean_B_O_B_angles_degrees": {"in the plane": 165.6, "across the plane": 162.7}, "electronic_permittivity_r2scan": 4.33, "share_of_exact_exchange": 0.231, "orbitals_of_the_edges_r2scan": {"valence": {"O 2p": 0.997}, "conduction": {"O 2p": 0.02, "Zr 4d": 0.8, "Hf 5d": 0.18}}, "gap_eV": {"r²SCAN": 4.056, "HSE06": 5.043, "dielectric-dependent hybrid": 5.623, "that hybrid with spin–orbit coupling": 5.609}, "structure_before_relaxing_A": {"symbols": ["O", "O", "O", "O", "O", "O", "O", "O", "O", "O", "O", "O", "Zr", "Zr", "Zr", "Hf", "Ba", "Sr", "Ba", "Sr"], "cell": [[5.871, 0.0, 0.0], [0.0, 5.871, 0.0], [0.0, 0.0, 8.302]], "positions": [[1.320975, 1.614525, -0.207571], [4.256475, 1.320975, 0.207571], [1.614525, 4.550025, -0.207571], [4.550025, 4.256475, 0.207571], [0.29352, 0.0, 2.0755], [2.64198, 2.9355, 2.0755], [1.320975, 1.614525, 4.358571], [4.256475, 1.320975, 3.943429], [1.614525, 4.550025, 4.358571], [4.550025, 4.256475, 3.943429], [-0.29352, 0.0, 6.2265], [3.22902, 2.9355, 6.2265], [0.0, 0.0, 0.0], [2.9355, 2.9355, 0.0], [0.0, 0.0, 4.151], [2.9355, 2.9355, 4.151], [2.9355, 0.0, 2.0755], [0.0, 2.9355, 2.0755], [2.9355, 0.0, 6.2265], [0.0, 2.9355, 6.2265]]}, "structure_after_relaxing_A": {"symbols": ["O", "O", "O", "O", "O", "O", "O", "O", "O", "O", "O", "O", "Zr", "Zr", "Zr", "Hf", "Ba", "Sr", "Ba", "Sr"], "cell": [[5.871, 0.0, 0.0], [0.0, 5.871, 0.0], [0.003316, -0.00282, 8.306502]], "positions": [[1.302512, 1.633706, 8.002694], [4.262219, 1.327353, -0.025103], [1.612097, 4.540827, 8.331604], [4.571804, 4.234475, 0.303807], [0.161223, 0.277731, 2.077505], [2.692042, 2.745584, 2.085665], [1.355482, 1.592464, 4.451707], [4.314373, 1.386005, 4.178162], [1.559943, 4.482176, 4.128339], [4.518833, 4.275716, 3.854795], [5.713093, -0.28055, 6.228996], [3.182274, 3.122596, 6.220837], [0.0, 0.0, 0.0], [2.9355, 2.9355, 0.0], [0.001658, -0.00141, 4.153251], [2.937158, 2.93409, 4.153251], [2.97218, -0.031346, 2.081928], [0.055964, 2.896672, 2.091071], [2.902136, 0.028527, 6.224574], [-0.052648, 2.971508, 6.21543]]}}, {"material": "Ba₀.₅Ca₀.₅Zr₀.₇₅Ge₀.₂₅O₃", "is_an_ordered_model_of_an_alloy": true, "strains_along_the_cell_vectors_in_the_plane_percent": [2.86, 2.86], "principal_strains_in_the_plane_percent": [2.86, 2.86], "strain_along_the_growth_percent": -1.06, "mean_bonds_A": {"Zr–O": 2.115, "Ge–O": 1.973}, "mean_B_O_B_angles_degrees": {"in the plane": 164.1, "across the plane": 157.8}, "electronic_permittivity_r2scan": 4.39, "share_of_exact_exchange": 0.228, "orbitals_of_the_edges_r2scan": {"valence": {"O 2p": 0.99}, "conduction": {"O 2s": 0.135, "O 2p": 0.144, "Zr 5s": 0.016, "Zr 4d": 0.387, "Ge 4s": 0.315}}, "gap_eV": {"r²SCAN": 4.064, "HSE06": 5.128, "dielectric-dependent hybrid": 5.665, "that hybrid with spin–orbit coupling": 5.665}, "structure_before_relaxing_A": {"symbols": ["O", "O", "O", "O", "O", "O", "O", "O", "O", "O", "O", "O", "Zr", "Zr", "Zr", "Ge", "Ba", "Ca", "Ba", "Ca"], "cell": [[5.871, 0.0, 0.0], [0.0, 5.871, 0.0], [0.0, 0.0, 7.937762]], "positions": [[1.320975, 1.614525, -0.198428], [4.256475, 1.320975, 0.198428], [1.614525, 4.550025, -0.198428], [4.550025, 4.256475, 0.198428], [0.293574, 0.0, 1.984441], [2.641926, 2.9355, 1.984441], [1.320975, 1.614525, 4.167309], [4.256475, 1.320975, 3.770453], [1.614525, 4.550025, 4.167309], [4.550025, 4.256475, 3.770453], [-0.293574, 0.0, 5.953322], [3.229074, 2.9355, 5.953322], [0.0, 0.0, 0.0], [2.9355, 2.9355, 0.0], [0.0, 0.0, 3.968881], [2.9355, 2.9355, 3.968881], [2.9355, 0.0, 1.984441], [0.0, 2.9355, 1.984441], [2.9355, 0.0, 5.953322], [0.0, 2.9355, 5.953322]]}, "structure_after_relaxing_A": {"symbols": ["O", "O", "O", "O", "O", "O", "O", "O", "O", "O", "O", "O", "Zr", "Zr", "Zr", "Ge", "Ba", "Ca", "Ba", "Ca"], "cell": [[5.871, 0.0, 0.0], [0.0, 5.871, 0.0], [-0.063141, 0.019634, 7.987419]], "positions": [[1.17265, 1.729707, 7.615259], [4.18907, 1.262039, -0.048641], [1.618789, 4.628595, 8.03606], [4.635209, 4.160927, 0.37216], [0.155395, 0.419477, 2.009271], [2.647004, 2.74878, 2.12394], [1.399615, 1.621837, 4.276973], [4.329628, 1.545387, 4.040079], [1.478232, 4.345246, 3.94734], [4.408245, 4.268797, 3.710446], [5.652464, -0.399843, 5.978149], [3.160856, 3.141854, 5.863479], [-0.0, -0.0, 0.0], [2.9355, 2.9355, 0.0], [-0.03157, 0.009817, 3.99371], [2.90393, 2.945317, 3.99371], [2.951749, -0.02259, 2.051262], [0.088835, 2.866394, 2.164205], [2.856111, 0.042224, 5.936158], [-0.151976, 3.02424, 5.823215]]}}], "superlattice": {"thicknesses_A": {"Ba₀.₅Ca₀.₅Zr₀.₇₅Ge₀.₂₅O₃": 22.0, "Ba₀.₅Sr₀.₅Zr₀.₇₅Hf₀.₂₅O₃": 27.0}, "atoms_held": [1, 3, 6, 8, 11, 14, 17, 20, 23, 26, 29, 31, 34, 36, 39, 42, 45, 48, 51, 53, 56, 59, 63, 66, 70, 73, 76, 79, 82, 85, 89, 92, 95, 98, 102, 105, 108, 111, 115, 118], "structure_before_relaxing_A": {"symbols": ["O", "O", "O", "O", "O", "O", "O", "O", "O", "O", "O", "O", "O", "O", "O", "O", "O", "O", "O", "O", "O", "O", "O", "O", "O", "O", "O", "O", "O", "O", "O", "O", "O", "Zr", "Zr", "Zr", "Zr", "Zr", "Zr", "Zr", "Zr", "Ge", "Ge", "Ge", "Ba", "Ba", "Ba", "Ca", "Ca", "Ca", "Ba", "Ba", "Ca", "Ca", "Ca", "O", "O", "O", "O", "O", "O", "O", "O", "O", "O", "O", "O", "O", "O", "O", "O", "O", "O", "O", "O", "O", "O", "O", "O", "O", "O", "O", "O", "O", "O", "O", "O", "O", "O", "O", "O", "O", "O", "O", "Zr", "Zr", "Zr", "Zr", "Zr", "Zr", "Zr", "Zr", "Zr", "Zr", "Hf", "Hf", "Hf", "Ba", "Ba", "Ba", "Sr", "Sr", "Sr", "Ba", "Ba", "Ba", "Ba", "Sr", "Sr", "Sr"], "cell": [[5.871, 0.0, 0.0], [0.0, 5.871, 0.0], [-0.162861, 0.044828, 48.961534]], "positions": [[1.07293, 1.754902, 48.589374], [1.17265, 1.729707, 7.615259], [1.109509, 1.749341, 15.602678], [4.125929, 1.281673, 7.938778], [4.062788, 1.301307, 15.926197], [1.68193, 4.608961, 0.048641], [1.618789, 4.628595, 8.03606], [1.555648, 4.648229, 16.023479], [4.572068, 4.180561, 8.359579], [4.508927, 4.200195, 16.346998], [0.155395, 0.419477, 2.009271], [0.092254, 0.439111, 9.99669], [0.029113, 0.458745, 17.984109], [2.647004, 2.74878, 2.12394], [2.583863, 2.768414, 10.111359], [2.520722, 2.788048, 18.098778], [1.399615, 1.621837, 4.276973], [1.336474, 1.641471, 12.264392], [1.273333, 1.661105, 20.251811], [4.329628, 1.545387, 4.040079], [4.266487, 1.565021, 12.027498], [4.203346, 1.584655, 20.014917], [1.478232, 4.345246, 3.94734], [1.415091, 4.36488, 11.934759], [1.35195, 4.384514, 19.922178], [4.408245, 4.268797, 3.710446], [4.345104, 4.288431, 11.697865], [4.281963, 4.308065, 19.685284], [5.652464, 5.471157, 5.978149], [5.589323, 5.490791, 13.965568], [3.160856, 3.141854, 5.863479], [3.097715, 3.161488, 13.850898], [3.034574, 3.181122, 21.838317], [-0.0, 0.0, -0.0], [5.807859, 0.019634, 7.987419], [5.744718, 0.039268, 15.974838], [2.872359, 2.955134, 7.987419], [2.809218, 2.974768, 15.974838], [5.83943, 0.009817, 3.99371], [5.776289, 0.029451, 11.981129], [5.713148, 0.049085, 19.968548], [2.90393, 2.945317, 3.99371], [2.840789, 2.964951, 11.981129], [2.777648, 2.984585, 19.968548], [2.951749, 5.84841, 2.051262], [2.888608, 5.868044, 10.038681], [2.825467, 0.016678, 18.0261], [0.088835, 2.866394, 2.164205], [0.025694, 2.886028, 10.151624], [-0.037447, 2.905662, 18.139043], [2.856111, 0.042224, 5.936158], [2.79297, 0.061858, 13.923577], [5.719024, 3.02424, 5.823215], [5.655883, 3.043874, 13.810634], [5.592742, 3.063508, 21.798053], [1.126387, 1.689814, 23.73822], [1.129703, 1.686994, 32.044722], [1.133019, 1.684174, 40.351224], [4.08941, 1.380641, 24.016925], [4.092726, 1.377821, 32.323427], [4.096042, 1.375001, 40.629929], [4.099358, 1.372181, 48.936431], [1.435972, 4.596935, 24.06713], [1.439288, 4.594115, 32.373632], [1.442604, 4.591295, 40.680134], [4.398995, 4.287763, 24.345835], [4.402311, 4.284943, 32.652337], [4.405627, 4.282123, 40.958839], [4.571804, 4.234475, 0.303807], [-0.011586, 0.331019, 26.119533], [-0.00827, 0.328199, 34.426035], [-0.004954, 0.325379, 42.732537], [2.519233, 2.798872, 26.127693], [2.522549, 2.796052, 34.434195], [2.525865, 2.793232, 42.740697], [1.182673, 1.645752, 28.493735], [1.185989, 1.642932, 36.800237], [1.189305, 1.640112, 45.106739], [4.141564, 1.439293, 28.22019], [4.14488, 1.436473, 36.526692], [4.148196, 1.433653, 44.833194], [1.387134, 4.535464, 28.170367], [1.39045, 4.532644, 36.476869], [1.393766, 4.529824, 44.783371], [4.346024, 4.329004, 27.896823], [4.34934, 4.326184, 36.203325], [4.352656, 4.323364, 44.509827], [5.536968, 5.646558, 21.964522], [5.540284, 5.643738, 30.271024], [5.5436, 5.640918, 38.577526], [5.546916, 5.638098, 46.884028], [3.009465, 3.175884, 30.262865], [3.012781, 3.173064, 38.569367], [3.016097, 3.170244, 46.875869], [5.698191, 0.053288, 24.042028], [5.701507, 0.050468, 32.34853], [5.704823, 0.047648, 40.655032], [2.762691, 2.988788, 24.042028], [2.766007, 2.985968, 32.34853], [2.769323, 2.983148, 40.655032], [2.9355, 2.9355, 0.0], [5.699849, 0.051878, 28.195279], [5.703165, 0.049058, 36.501781], [5.706481, 0.046238, 44.808283], [2.764349, 2.987378, 28.195279], [2.767665, 2.984558, 36.501781], [2.770981, 2.981738, 44.808283], [2.799371, 5.892942, 26.123956], [2.802687, 5.890122, 34.430458], [2.806003, 5.887302, 42.73696], [5.754155, 2.94996, 26.133099], [-0.113529, 2.94714, 34.439601], [-0.110213, 2.94432, 42.746103], [2.726011, 0.084635, 21.9601], [2.729327, 0.081815, 30.266602], [2.732643, 0.078995, 38.573104], [2.735959, 0.076175, 46.879606], [5.645543, 3.024796, 30.257458], [5.648859, 3.021976, 38.56396], [5.652175, 3.019156, 46.870462]]}, "structure_after_relaxing_A": {"symbols": ["O", "O", "O", "O", "O", "O", "O", "O", "O", "O", "O", "O", "O", "O", "O", "O", "O", "O", "O", "O", "O", "O", "O", "O", "O", "O", "O", "O", "O", "O", "O", "O", "O", "Zr", "Zr", "Zr", "Zr", "Zr", "Zr", "Zr", "Zr", "Ge", "Ge", "Ge", "Ba", "Ba", "Ba", "Ca", "Ca", "Ca", "Ba", "Ba", "Ca", "Ca", "Ca", "O", "O", "O", "O", "O", "O", "O", "O", "O", "O", "O", "O", "O", "O", "O", "O", "O", "O", "O", "O", "O", "O", "O", "O", "O", "O", "O", "O", "O", "O", "O", "O", "O", "O", "O", "O", "O", "O", "O", "Zr", "Zr", "Zr", "Zr", "Zr", "Zr", "Zr", "Zr", "Zr", "Zr", "Hf", "Hf", "Hf", "Ba", "Ba", "Ba", "Sr", "Sr", "Sr", "Ba", "Ba", "Ba", "Ba", "Sr", "Sr", "Sr"], "cell": [[5.871, 0.0, 0.0], [0.0, 5.871, 0.0], [-0.162861, 0.044828, 48.961534]], "positions": [[1.156991, 1.674368, 48.657634], [1.17265, 1.729707, 7.615259], [1.109834, 1.749415, 15.615253], [4.125929, 1.281673, 7.938778], [4.062837, 1.297678, 15.936033], [1.65982, 4.562746, 0.007048], [1.618789, 4.628595, 8.03606], [1.560869, 4.648765, 16.031825], [4.572068, 4.180561, 8.359579], [4.512917, 4.195646, 16.355421], [0.138579, 0.398402, 1.997996], [0.092254, 0.439111, 9.99669], [0.028468, 0.447425, 18.00199], [2.661536, 2.756496, 2.143808], [2.583863, 2.768414, 10.111359], [2.525373, 2.791394, 18.114542], [1.388205, 1.629631, 4.270725], [1.336474, 1.641471, 12.264392], [1.282033, 1.657429, 20.269834], [4.327099, 1.543374, 4.039153], [4.266487, 1.565021, 12.027498], [4.203938, 1.574487, 20.036914], [1.48377, 4.353959, 3.946482], [1.415091, 4.36488, 11.934759], [1.361799, 4.384759, 19.953009], [4.407905, 4.270086, 3.71529], [4.345104, 4.288431, 11.697865], [4.299476, 4.299544, 19.721785], [5.65372, 5.471679, 5.978191], [5.589323, 5.490791, 13.965568], [3.161638, 3.140704, 5.865961], [3.097715, 3.161488, 13.850898], [3.030235, 3.165426, 21.852729], [-0.000242, -0.023707, -0.030867], [5.807859, 0.019634, 7.987419], [5.748025, 0.037324, 15.985967], [2.872359, 2.955134, 7.987419], [2.811444, 2.972638, 15.982754], [5.835578, 0.004575, 3.986778], [5.776289, 0.029451, 11.981129], [5.723891, 0.051049, 20.001733], [2.913604, 2.94987, 3.998935], [2.840789, 2.964951, 11.981129], [2.77402, 2.975286, 19.989899], [2.945286, 5.850147, 2.02781], [2.888608, 5.868044, 10.038681], [2.83461, 0.00867, 18.048986], [0.109959, 2.850245, 2.207146], [0.025694, 2.886028, 10.151624], [-0.037478, 2.903163, 18.143839], [2.852746, 0.045228, 5.930881], [2.79297, 0.061858, 13.923577], [5.722633, 3.021843, 5.839413], [5.655883, 3.043874, 13.810634], [5.57475, 3.078608, 21.786701], [1.029423, 1.780437, 23.6436], [1.129703, 1.686994, 32.044722], [1.133836, 1.684821, 40.351431], [4.029956, 1.360729, 24.001024], [4.092726, 1.377821, 32.323427], [4.095182, 1.373623, 40.627345], [4.066384, 1.315759, 48.878711], [1.467526, 4.659486, 24.082245], [1.439288, 4.594115, 32.373632], [1.443853, 4.591979, 40.683856], [4.377164, 4.293808, 24.305076], [4.402311, 4.284943, 32.652337], [4.407211, 4.281779, 40.960604], [4.661732, 4.148673, 0.366918], [-0.018749, 0.346826, 26.102188], [-0.00827, 0.328199, 34.426035], [-0.004088, 0.330014, 42.730663], [2.508384, 2.795594, 26.079864], [2.522549, 2.796052, 34.434195], [2.531852, 2.787457, 42.746189], [1.189157, 1.636813, 28.479463], [1.185989, 1.642932, 36.800237], [1.208941, 1.622613, 45.114221], [4.142798, 1.445763, 28.211272], [4.14488, 1.436473, 36.526692], [4.173662, 1.457941, 44.837969], [1.375413, 4.528092, 28.153051], [1.39045, 4.532644, 36.476869], [1.375149, 4.508866, 44.768634], [4.337, 4.334307, 27.873092], [4.34934, 4.326184, 36.203325], [4.329473, 4.347243, 44.501521], [5.553042, 5.54055, 21.997533], [5.540108, 5.646969, 30.262299], [5.5436, 5.640918, 38.577526], [5.546783, 5.616309, 46.873165], [3.001049, 3.174797, 30.247312], [3.012781, 3.173064, 38.569367], [3.026575, 3.18378, 46.896923], [5.692548, 0.076085, 24.036589], [5.701507, 0.050468, 32.34853], [5.704789, 0.048657, 40.653666], [2.734838, 2.997458, 23.986953], [2.766007, 2.985968, 32.34853], [2.770241, 2.983193, 40.658199], [2.956094, 2.926136, 0.019675], [5.697045, 0.05502, 28.18455], [5.703165, 0.049058, 36.501781], [5.706666, 0.043217, 44.79977], [2.758213, 2.986065, 28.17063], [2.767665, 2.984558, 36.501781], [2.774983, 2.98362, 44.816071], [2.802693, 5.890168, 26.114957], [2.802687, 5.890122, 34.430458], [2.804417, 5.890499, 42.735719], [5.736997, 2.968193, 26.07551], [-0.113529, 2.94714, 34.439601], [-0.109051, 2.948608, 42.756115], [2.744918, 0.075641, 21.968517], [2.727556, 0.081772, 30.25743], [2.732643, 0.078995, 38.573104], [2.731495, 0.074279, 46.860274], [5.645742, 3.021985, 30.238642], [5.648859, 3.021976, 38.56396], [5.662268, 2.995037, 46.899312]]}}, "run_times": ["r²SCAN relaxation of a strained layer in the DFT code, 4 runs (20 atoms): 80 to 181 s each on 16 vCPUs (Intel Xeon).", "r²SCAN bands and permittivity of a strained layer in the DFT code, 2 runs (20 atoms): 100 to 334 s each on 16 vCPUs (AMD EPYC, Intel Xeon).", "r²SCAN, HSE06, dielectric-dependent hybrid and spin–orbit levels of a strained layer in the DFT code, 2 runs (20 atoms): 172 to 220 s each on 16 vCPUs (AMD EPYC, Intel Xeon).", "r²SCAN relaxation of the superlattice (120 atoms): 200 s on 16 vCPUs (AMD EPYC)."]}